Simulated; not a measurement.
{"formula": "BaGa2Se4", "space_group": "Cccm", "property": "point defect", "of": {"defect": "K on Ba's site"}, "method": {"name": "DD-RSH-CAM supercell at one k-point, with the atoms held where r²SCAN+rVV10 left them after a search in PBEsol, and corrected for its size", "program": "VASP 6.6.1, with our DFT code for the band gap and the permittivities, and pydefect 0.10.1 for the correction", "known_error": "Four deep acceptors' levels were 0.4 to 1.2 eV deeper than measured."}, "notes": ["Charges from +3 to −1 were calculated, in a supercell of 56 atoms whose images lie 12.5 Å apart. There, at one mean-value k-point, away from Γ, VASP relaxed 14 defect structures with PBEsol, and then, with r²SCAN+rVV10, the best at each charge that the defect held. A relaxation stops, often at its first step in the second functional, once it is predicted to gain under 4 meV more in the first or 8 meV in the second, and that gain is counted. One that runs out of steps may have up to 50 meV left. The size correction (after Kumagai and Oba) uses a static permittivity of 8.0 to 10.9 by axis.", "This K has no valence electron left to give once the defect's charge is −1, so at +1 the further holes are on the host's atoms. Only the nearest neighbours are listed, so longer bonds may be left out.", "The remaining notes are on the crystal's structure and ground state.", "The gap in r²SCAN+rVV10 is typically 20 to 30% too narrow, by our tests."], "caution": "Some of these results are doubtful; see the notes after them.", "structure": {"cell": {"a": 6.269, "b": 11.285, "c": 11.334}, "sites": [["Ba", "4a", 0, 0, 0.25], ["Ga", "8l", 0.0007, 0.2573, 0], ["Se", "8k", 0.25, 0.25, 0.163], ["Se", "8l", 0.2405, 0.9131, 0]], "relaxed_in": "r²SCAN+rVV10", "starting_structure": "a calculated one from the Materials Project"}, "values": {"host_band_gap_eV": 3.44, "stable_charges": [1, -1], "further_charges_may_be_stable": true, "transition_levels": [{"charges": "+1/-1", "above_valence_band_eV": 0.43, "below_conduction_band_eV": 3.01}]}, "ground_state": {"method": "r²SCAN+rVV10", "program": "our DFT code", "energy_above_hull_meV_per_atom": 0, "magnetic_order": "none"}, "notes_on_the_results": {"notes": ["VASP then ran DD-RSH-CAM on three of the defect's structures and on the perfect cell, with the atoms held. Those are the states that were stable in r²SCAN or might become so, and the hybrid hasn't tested any other charge. The valence-band top is the perfect cell's highest level, moved by r²SCAN's step from its k-point to the true top, and the gap of 3.4 eV is DD-RSH-CAM's by our DFT code. DD-RSH-CAM's share of exact exchange falls from 100% at short range to 18% at long range, which is the inverse of the crystal's electronic permittivity, and is half way between at 0.4 Å.", "As the Fermi level rises through the gap, the defect's charge goes from +1 to −1. (+1/−1) lies 0.43 eV above the valence-band top and 3.01 eV below the conduction-band bottom. It takes more than one electron at once, but there the charge 0 lies 0.08 eV higher, so near that a negative U isn't shown.", "Counting from the valence-band top, the study from r²SCAN+rVV10's energies, in HSE06's gap of 2.8 eV, has (0/−1) at 0.34 eV. That puts (0/−1) 2.47 eV below HSE06's conduction-band bottom. That study's energy at a charge of 0 isn't plain r²SCAN's, whose self-interaction tends to spread a carrier. The trapped hole's energy is taken from its orbital, as calculated in the same structure without that carrier.", "At a charge of −1, it has 8 Se at 3.36 to 3.40 Å and 4 Ga at 4.04 Å, where Ba had 8 Se at 3.37 Å and 4 Ga at 4.06 Å. At a charge of +1, it has 8 Se at 3.23 to 3.46 Å and 4 Ga at 3.87 to 4.16 Å, where Ba had 8 Se at 3.37 Å and 4 Ga at 4.06 Å, and two Se have formed a bond of 2.42 Å.", "With self-interaction taken out, the study in r²SCAN traps a hole 0.34 eV from the valence-band top, at a charge of 0. Methods can differ by half an eV or more on such a carrier, even on one structure.", "No starting structure put a second hole into the first one's distortion, so a state with two may lie lower than any here, which would deepen its level or add one."]}, "run_times": {"this_property": ["Our DFT code, r²SCAN DFPT permittivity and Born charges with their ground state (14 atoms, 48 k-points, further k-points of its own for the field's response): 32 s on 16 vCPUs (AMD EPYC).", "Our DFT code, RPA@r²SCAN dielectric matrix at one q-point with its ground state (14 atoms, 3 k-points, 1,672 empty bands, 150 eV screening cutoff): 2.0 min on 16 vCPUs (Intel Xeon).", "Our DFT code, DD-RSH-CAM single point (14 atoms, 24 k-points): 2.4 min on 16 vCPUs (Intel Xeon).", "Our DFT code, DD-RSH-CAM's screened stand-in single point with band energies (14 atoms, 24 k-points, bands at 2 k-points): 3.6 min on 16 vCPUs (Intel Xeon).", "Our DFT code, r²SCAN single point, 2 runs (14 atoms): 8 s (24 k-points) and 24 s (108 k-points) on 4 vCPUs.", "Our DFT code, r²SCAN single point with band energies, 3 runs (14 atoms, 24 k-points): from 9 s (bands at 6 k-points) to 20 s (bands at 50 k-points) on 4 vCPUs, summing to 45 s.", "Our DFT code, HSE06 single point with band energies (14 atoms, 24 k-points, bands at 2 k-points): 2.6 min on 16 vCPUs (Intel Xeon).", "Our DFT code, r²SCAN single point with band energies (14 atoms, 75 k-points, bands at 4 k-points): 24 s on 4 vCPUs (Intel Xeon).", "Our DFT code, r²SCAN DFPT Γ-point phonons, permittivity and Born charges with their ground state (14 atoms, 48 k-points, further k-points of its own for the field's response): 2.1 min on 16 vCPUs (Intel Xeon).", "pydefect, finite-size charge corrections, 22 runs: 2 to 3 s each on 4 vCPUs, summing to 52 s.", "Its runs, timed or not, include those on the perfect crystal, and the semilocal search for the defect's structures."]}}